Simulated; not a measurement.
{"formula": "TiTaSn4", "space_group": "I4/mcm", "property": "electric field gradients and quadrupole couplings", "method": {"name": "r²SCAN", "program": "dft", "known_error": "In our tests on 74 crystals, 83 quadrupole couplings of various elements lay typically 10% from the measured ones, and within 25% four times in five, though small ones can be far off."}, "notes": ["The gradients are for atoms at rest. Vzz is the tensor's principal value of largest size. A coupling is the size of eQVzz/h, for the isotope's tabulated quadrupole moment Q (Stone, IAEA, INDC(NDS)-0833, 2021).", "Spin–orbit coupling is left out, which can move the gradients at and beside Ta and Sn. In our tests it moved some heavy elements' by next to nothing, and Bi's in Bi₂Se₃ by over half.", "The remaining notes are on the crystal's structure and ground state.", "r²SCAN puts grey tin, the reference for Sn, about 0.1 eV per atom too far below white tin, the metal (against the real difference in Mehl et al., arXiv:2010.07168). So a metal's formation energy can be about 0.1 eV too high for each Sn atom, as our fit to measured intermetallics also finds, with a wide scatter. That changes its energy above the hull only where elemental Sn is a competing phase."], "caution": "Some of these results are doubtful; see the notes after them.", "structure": {"cell": {"a": 6.913, "c": 11.322}, "sites": [["Ti", "4c", 0, 0, 0], ["Ta", "4a", 0, 0, 0.25], ["Sn", "16l", 0.1575, 0.6575, 0.1322]], "relaxed_in": "r²SCAN", "starting_structure": "a calculated one from the Alexandria database"}, "values": {"sites": {"Ti": {"Vzz_1e21_V_per_m2": -8.12, "asymmetry": 0.0, "Vzz_axis": "along c (towards a neighbouring Ta)", "isotope": "49Ti", "quadrupole_coupling_size_MHz": 48.5, "highest_NQR_line_MHz": 10.4}, "Ta": {"Vzz_1e21_V_per_m2": -13.7, "asymmetry": 0.0, "isotope": "181Ta", "quadrupole_coupling_size_MHz": 1051, "highest_NQR_line_MHz": 225}, "Sn": {"Vzz_1e21_V_per_m2": -22.8, "asymmetry": 0.41}}}, "ground_state": {"method": "r²SCAN", "program": "dft", "energy_above_hull_meV_per_atom": 77, "magnetic_order": "none"}, "notes_on_the_results": {"notes": ["At Ta and Sn, a coarser mesh of k-points may change the gradient by up to a quarter, or by 0.04 × 10²¹ V/m² where it is small."]}, "run_times": {"this_property": ["r²SCAN single point with electric field gradients (12 atoms, 9×9×9 k-mesh): 13 s on 16 vCPUs (AMD EPYC).", "r²SCAN single point with electric field gradients (12 atoms, 7×7×7 k-mesh): 27 s on 4 vCPUs (Intel Xeon).", "Together these used 5.3 vCPU-minutes."]}}